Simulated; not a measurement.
{"formula": "Co4CuGa11", "space_group": "P2/m", "property": "magnetic ground state among collinear orders", "method": {"name": "r²SCAN", "program": "dft", "known_error": "On metals of V to Ni other than oxides and halides in our tests, it told rightly whether a magnet has a net moment or is an antiferromagnet in 82 of 96, made strong magnets' net moments 14% too large on average, and gave moments to 13 of 22 that have no magnetic order. Its competing phases and elements may have used any of our builds. Put on one zero, their energies agreed within 0.13 meV per atom in nine of ten, but about one magnetic run in fifty ended in another state."}, "notes": ["The moments are spins alone, and a site's is that within a sphere whose radius is about 0.4 of its atom's shortest bond.", "A label such as Co1 counts that element's sites, in the structure's order.", "Moments that are too large can reverse the polarisation's sign, as they do in iron.", "r²SCAN puts the magnetic metals Cr, Fe and Co too low in energy beside many of their compounds, so one that has been made can seem unstable, most of all where that element is among its competing phases.", "In our tests r²SCAN made most magnetic metals' net moments too large, a few by over half. A weak moment can be several times too large, and even a large one may not be real."], "caution": "Some of these results are doubtful; see the notes after them.", "structure": {"cell": {"a": 6.174, "b": 6.28, "c": 6.24, "beta": 90.72}, "sites": [["Co", "2m", 0.1623, 0, 0.6399], ["Co", "2n", 0.3472, 0.5, 0.1555], ["Cu", "1a", 0, 0, 0], ["Ga", "1b", 0, 0.5, 0], ["Ga", "1g", 0.5, 0, 0.5], ["Ga", "1h", 0.5, 0.5, 0.5], ["Ga", "4o", 0.146, 0.2304, 0.3271], ["Ga", "4o", 0.3381, 0.2525, 0.853]], "relaxed_in": "r²SCAN", "starting_structure": "a guess, made by putting other elements into another crystal's structure, and relaxing or resizing it with learned potentials"}, "values": {"magnetic_order": "ferromagnetic", "kind_of_order_is_decided_in_this_method": true, "net_moment_μB_per_formula_unit": 1.66, "magnetisation_T": 0.08, "site_moments_μB": {"Co1": 0.41, "Co2": 0.42}, "spin_polarisation_at_fermi_level_percent": -28, "list_of_orders": [{"order": "parallel spins", "energy_meV_per_magnetic_atom": 0}, {"order": "spins opposed in all of the Co2–Co2 pairs at 4.68 Å and all at 6.28 Å (0.3 μB on only half of the Co)", "energy_meV_per_magnetic_atom": 10.5}, {"order": "spins opposed in all of the Co2–Co2 pairs at 4.68 Å and all at 6.28 Å (0.2 μB on only half of the Co)", "energy_meV_per_magnetic_atom": 10.5}, {"order": "spins opposed in all of the Co2–Co2 pairs at 4.68 Å and none at 6.28 Å (0.2 μB on only half of the Co)", "energy_meV_per_magnetic_atom": 10.6}]}, "ground_state": {"method": "r²SCAN", "program": "dft", "energy_above_hull_meV_per_atom": 13}, "notes_on_the_results": {"notes": ["By their coarse meshes of k-points, the list's energies can be several meV off.", "The polarisation is averaged over about 0.1 eV, and is negative since it favours the minority spin.", "DFT often gives a metal weak moments that the real one lacks, so this one's may not be real.", "This is the lowest state found from 32 collinear starts. The list's distances and energies, per Co, are from rougher runs with fewer k-points, on the structure relaxed from parallel spins. With the two compared states relaxed and with the full k-points, the best other state lies 6.3 meV per Co higher. The list leaves out the state without moments, which lies at +11.6.", "The minority spin has a gap of 0.10 eV, with the Fermi level within 0.05 eV of its upper edge."]}}